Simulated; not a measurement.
{"formula": "Rh2MnGe", "space_group": "I4/mmm", "property": "relaxed structure and ground state", "method": {"name": "BEEF-vdW", "program": "VASP 6.6.1", "in_general": "The crystal is relaxed with density functional theory in VASP, a plane-wave PAW code, using BEEF-vdW, a nonlocal van der Waals functional that was trained on molecules, solids and surfaces, with spin. DFT starts from a learned potential's guess (PET-MAD or PET-OMat) where that lies near the starting structure, and from the starting structure too where the guess goes far. A few collinear magnetic orders are tried wherever a moment survives, and the relaxation keeps the starting symmetry unless such an order lowers it. All this is at 0 K, for perfectly ordered crystals, without zero-point energy, spin–orbit coupling or a Hubbard U. VASP gives the energies, forces and stresses, and our own optimiser moves the atoms and the cell, with the stress corrected for the finite cutoff."}, "structure": {"cell": {"a": 4.108, "c": 6.727}, "sites": [["Rh", "4d", 0, 0.5, 0.25], ["Mn", "2a", 0, 0, 0], ["Ge", "2b", 0, 0, 0.5]], "relaxed_in": "BEEF-vdW", "starting_structure": "a calculated one from the Materials Project", "before_relaxation": {"space_group": "Fm-3m", "cell": {"a": 6.041}, "sites": [["Rh", "8c", 0.25, 0.25, 0.25], ["Mn", "4a", 0, 0, 0], ["Ge", "4b", 0.5, 0.5, 0.5]]}}, "values": {"volume_Å3_per_atom": 14.19, "density_g_per_cm3": 9.75, "formation_energy_eV_per_atom": -0.475, "band_gap_eV": 0.0, "magnetic_order": "antiferromagnetic", "net_spin_moment_μB_per_formula_unit": 0.0, "largest_atomic_spin_moment_μB": 3.7}, "notes_on_the_results": {"notes": ["Relaxed Rh₂MnGe: space group I4/mmm, 4 atoms in the primitive cell, 14.19 Å³ per atom, 9.75 g/cm³", "The crystal began in space group Fm-3m with 4 atoms in the primitive cell, and lost some of that symmetry.", "Neighbours: Rh has 4 Mn at 2.65 Å, 4 Ge at 2.65 Å and 4 Rh at 2.90 Å [cuboctahedron]. Mn has 8 Rh at 2.65 Å and 4 Ge at 2.90 Å [cuboctahedron]. Ge has 8 Rh at 2.65 Å and 4 Mn at 2.90 Å [cuboctahedron].", "Formation energy: −0.475 eV per atom, from fcc Rh (space group Fm-3m), α-Mn (space group I-43m, taken as ferrimagnetic, unlike the real metal) and Ge (space group Fd-3m).", "Magnetism: antiferromagnetic, with no net moment. Spins are parallel out to 4.11 Å, and opposed in all of the Mn–Mn pairs at 4.44 Å and in none at 5.81 Å. The spins form alternating (001) layers, 3.4 Å apart. In the usual cubic axes of the undistorted crystal, they are (100) layers. The moments within atomic spheres, whose radii are about 0.4 of each atom's shortest bond and so grow with it, are Mn ±3.70, Ge ±0.04 μB.", "This is the lowest state found from six collinear starts. On the structure relaxed from parallel spins, rougher runs with fewer k-points give the states these energies in meV per Mn, by the share of Mn–Mn pairs that are opposed: parallel, 0; 1/4 at 4.32 Å and half at 6.11 Å, +49; 2/3 at 4.32 Å and 1/3 at 6.11 Å, +65; this order (2/3 at 4.32 Å and none at 6.11 Å), +69. With each relaxed and with the full k-points, this state lies 17.5 meV per Mn below parallel spins. The list leaves out further states, from +79 up.", "This order ends lower than in the list, after a relaxation that strains the crystal by up to 9.6%.", "Band gap (BEEF-vdW): none, so it is a metal. Its electrons could fill whole bands, but these overlap the next by at least 1.17 eV. The density of states at the Fermi level, averaged over about 0.1 eV, is 0.24 per eV per atom."]}, "run_times": {"this_calculation": ["VASP, BEEF-vdW single point, 10 runs (spin-polarised): from 22 s (4 atoms, 432 k-points, light settings) to 2.8 min (8 atoms, 256 k-points, light settings) on 16 vCPUs, summing to 14 min.", "VASP, BEEF-vdW single point, 2 runs (16 atoms, 128 k-points, spin-polarised, light settings): 3.4 to 3.6 min each on 32 vCPUs (AMD EPYC).", "The learned potential PET-OMat, finite-difference Hessian to precondition DFT's relaxation, 8 runs: from 8 s (4 atoms) to 11 s (8 atoms) on 4 vCPUs (Intel Xeon), summing to 74 s.", "VASP, BEEF-vdW relaxation, 8 runs (spin-polarised): from 2.2 min (4 atoms, 7×7×7 k-mesh, 3 steps) to 13 min (8 atoms, 245 k-points, 6 steps) on 16 vCPUs, summing to 50 min.", "VASP, BEEF-vdW single point with band energies (8 atoms, 384 k-points, bands at 123 k-points, spin-polarised): 4.5 min on 16 vCPUs (Intel Xeon).", "Together these used 22 vCPU-hours."]}}